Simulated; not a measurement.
{"formula": "Y3BiP2", "space_group": "P-3m1", "property": "Bader charges", "method": {"name": "r²SCAN+rVV10, with Bader's analysis of the density", "program": "our DFT code", "known_error": "In our tests on over 100 crystals, our DFT code's and VASP's mean charges of an element differed by 0.01 e in the median, and by about 0.3 e at most, in perchlorates, where our DFT code's match a calculation with all the electrons."}, "notes": ["Sites are numbered by element in the order of the structure's list, and are given only where an element's atoms differ by 0.05 e or more.", "A Bader charge is not an oxidation state: in a salt it's usually smaller, and in an alloy it also counts how the atoms share the space.", "Our own script averages the atoms' charges, and gives any maximum of the density on a bond between two like atoms of a non-metal or metalloid to those atoms.", "Electrons between the atoms, as in an electride, count as an atom's unless the density has a maximum there.", "The values leave out spin–orbit coupling."], "values": {"mean_charges_e": {"Y": 1.79, "Bi": -1.52, "P": -1.92}, "charges_of_unlike_sites_e": {"Y1": 1.85, "Y2": 1.76}, "mean_basin_volumes_Å3": {"Y": 15.8, "Bi": 40.5, "P": 31.7}}, "structure": {"cell": {"a": 4.098, "c": 10.394}, "sites": [["Y", "1a", 0, 0, 0], ["Y", "2d", "1/3", "2/3", 0.3044], ["Bi", "1b", 0, 0, 0.5], ["P", "2d", "1/3", "2/3", 0.844]], "relaxed_in": "r²SCAN+rVV10", "starting_structure": "a calculated one from the Open Quantum Materials Database"}, "ground_state": {"method": "r²SCAN+rVV10", "program": "our DFT code", "energy_above_hull_meV_per_atom": 36, "magnetic_order": "none"}, "run_times": {"this_property": ["Our DFT code, r²SCAN+rVV10 single point with Bader charges (6 atoms, 576 k-points): 15 s on 4 vCPUs (AMD EPYC)."]}}